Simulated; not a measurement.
{"formula": "Mg2MnGaN4", "space_group": "Pmn2_1", "property": "magnetic ground state among collinear orders", "method": {"name": "r²SCAN", "program": "dft", "known_error": "On insulators without a U in our tests, it told rightly whether a magnet has a net moment or is an antiferromagnet in 124 of 135, missed measured ordered moments by 0.4 μB on average, and gave an order to 9 of 22 that really have none. Its competing phases and elements may have used any of our builds. Put on one zero, their energies agreed within 0.13 meV per atom in nine of ten, but about one magnetic run in fifty ended in another state."}, "notes": ["The moments are spins alone, and a site's is that within a sphere whose radius is about 0.4 of its atom's shortest bond."], "caution": "Some of these results are doubtful; see the notes after them.", "values": {"magnetic_order": "ferromagnetic", "kind_of_order_is_decided_in_this_method": true, "net_moment_μB_per_formula_unit": 2.0, "magnetisation_T": 0.25, "site_moments_μB": {"Mn": 1.61}, "list_of_orders": [{"order": "parallel spins", "energy_meV_per_magnetic_atom": 0}, {"order": "spins opposed in half of the Mn–Mn pairs at 4.52 Å, half at 5.58 Å and all at 6.37 Å", "energy_meV_per_magnetic_atom": 1.1}, {"order": "spins opposed in half of the Mn–Mn pairs at 4.52 Å, half at 5.58 Å and none at 6.37 Å", "energy_meV_per_magnetic_atom": 1.6}, {"order": "spins opposed in none of the Mn–Mn pairs at 4.52 Å and all at 5.58 Å", "energy_meV_per_magnetic_atom": 1.7}, {"order": "spins opposed in all of the Mn–Mn pairs at 4.52 Å and all at 5.58 Å", "energy_meV_per_magnetic_atom": 5.4}]}, "structure": {"cell": {"a": 6.372, "b": 5.7, "c": 5.14}, "sites": [["Mg", "4b", 0.2486, 0.1726, 0], ["Mn", "2a", 0, 0.6675, 0.0063], ["Ga", "2a", 0, 0.3468, 0.5048], ["N", "2a", 0, 0.3778, 0.8832], ["N", "2a", 0, 0.6539, 0.3491], ["N", "4b", 0.2375, 0.8174, 0.9087]], "relaxed_in": "r²SCAN", "starting_structure": "a calculated one from the Alexandria database"}, "ground_state": {"method": "r²SCAN", "program": "dft", "energy_above_hull_meV_per_atom": 135}, "notes_on_the_results": {"notes": ["By their coarse meshes of k-points, the list's energies can be several meV off.", "This is the lowest state found from 11 collinear starts. The list's distances and energies, per Mn, are from rougher runs with fewer k-points, on the structure relaxed from parallel spins. With the full k-points, and relaxed only where that promised a gain, the best other state lies 1.1 meV per Mn higher. The gap depends on the magnetic order: on the k-points of the final runs in r²SCAN, an order with opposed spins at +1.1 meV per Mn has a gap about 0.7 eV wider than the given order's. The list leaves out further states, from +6.5 up.", "Without a U, the gap in r²SCAN of a compound with moments on an open d shell can be several times too narrow."]}}